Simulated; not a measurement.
{"formula": "In3GaN4", "space_group": "Cm", "property": "point defect", "of": {"defect": "Mg on In's site", "site": ["In", "2a", 0, 0, 0]}, "method": {"name": "HSE06 supercell at one k-point, with the atoms relaxed from where r²SCAN left them after a search in PBEsol, and corrected for its size, with r²SCAN's changes of energy in a larger supercell of 144 atoms", "program": "VASP 6.6.1, with our DFT code for the band gap and the permittivities, and pydefect 0.10.1 for the correction", "known_error": "Only two deep acceptors' levels were checked, which were 0.06 and 0.13 eV deeper than measured; those tests had no larger supercell and no relaxation in the hybrid."}, "notes": ["Only the nearest neighbours are listed, so longer bonds may be left out. An element's sites are numbered in the order in which the structure lists them.", "A shallow level's depth isn't the hybrid's own, since the model takes its mass and permittivity from the study in r²SCAN."], "caution": "Some of these results are doubtful; see the notes after them.", "values": {"host_band_gap_eV": 1.02, "stable_charges": [0, -1], "transition_levels": [{"charges": "0/-1", "above_valence_band_eV": 0.06, "below_conduction_band_eV": 0.96, "kind": "shallow acceptor"}]}, "structure": {"cell": {"a": 12.681, "b": 3.449, "c": 5.992, "beta": 117.93}, "sites": [["In", "2a", 0, 0, 0], ["In", "2a", 0.2441, 0, 0.9068], ["In", "2a", 0.4888, 0, 0.4893], ["Ga", "2a", 0.7457, 0, 0.4176], ["N", "2a", 0.1947, 0, 0.2137], ["N", "2a", 0.4337, 0, 0.0975], ["N", "2a", 0.6827, 0, 0.6624], ["N", "2a", 0.9213, 0, 0.5933]], "relaxed_in": "r²SCAN", "starting_structure": "an ordered model of a disordered alloy, made by putting other elements into a structure from the Materials Project or the Crystallography Open Database and relaxing it with the learned potential PET-OMat"}, "ground_state": {"method": "r²SCAN", "program": "our DFT code", "energy_above_hull_meV_per_atom": 47, "magnetic_order": "none"}, "notes_on_the_results": {"notes": ["Charges from +1 to −1 were calculated, in a supercell of 72 atoms whose images lie 10.3 Å apart. There, at one mean-value k-point, away from Γ, VASP relaxed 42 defect structures with PBEsol, and then, with r²SCAN, the best at each charge that the defect held. A relaxation stops, often at its first step in the second functional, once it is predicted to gain under 4 meV more in the first or 8 meV in the second, and that gain is counted. One that runs out of steps may have up to 50 meV left. The size correction (after Kumagai and Oba) uses a static permittivity of 11.9 to 13.2 by axis, from our DFT code's perturbation theory with r²SCAN. That functional gives this crystal a direct gap of only 0.33 eV, so the permittivity is a rough one, from a coarse k-mesh that avoids the points of high symmetry. Each of three sites of In had its own search through the charges. The numbers here are for the site In1, on which the defect costs least in r²SCAN, to within 0.05 eV, at a charge of −1.", "VASP then relaxed the perfect cell and four of the defect's structures in HSE06, on the same lattice. The perfect cell's atoms moved by up to 0.01 Å, which gained 0.01 eV, and the defect's structures were given the same moves beforehand. The valence-band top is the perfect cell's highest level, moved by r²SCAN's step from its k-point to the true top. The gap of 1.02 eV is HSE06's by our DFT code on r²SCAN's structure, plus the 0.01 eV by which relaxing widened it at the cell's k-point.", "With r²SCAN, VASP also relaxed the states that are stable or nearly so in a larger supercell, of 144 atoms whose images lie 13.2 Å apart, and corrected them likewise. That changed their energies by −0.01 eV at −1. HSE06 wasn't run in that cell, and its energies at those charges are given the same changes.", "As the Fermi level rises through the gap, the defect's charge goes from 0 to −1. (0/−1) is shallow: no deeper state of its hole was found, and a hydrogen-like model with a calculated band mass of 0.66 free-electron masses binds it by roughly 0.058 eV. No positive state was found to be stable in the gap (though the crossing (+1/−1) lies only 0.47 eV inside the valence band).", "Counting from the valence-band top, the study from r²SCAN's energies, in HSE06's gap of 1.01 eV on r²SCAN's structure, has (0/−1) shallow, about 0.058 eV from the valence-band top by a hydrogen-like model.", "At a charge of −1, it has 4 N at 2.04 to 2.14 Å, where In had 4 N at 2.11 to 2.18 Å.", "The defect's own relaxation in HSE06 gained 0.06 eV at +1, 0.02 eV at 0 and 0.01 eV at −1.", "The levels on the other sites are only for information, and are from r²SCAN's energies in the first supercell, counted from HSE06's valence-band top. On In3 it costs 0.02 eV more in mid-gap, and has (0/−1) shallow, about 0.058 eV from the valence-band top by a hydrogen-like model. On In2 it costs 0.04 eV more in mid-gap, and has (0/−1) shallow, about 0.058 eV from the valence-band top by a hydrogen-like model.", "These further numbers aren't settled. Another state at a charge of 0 isn't counted, since some of the charge is in a band. If it is counted, then by HSE06's own states, at +1, 0 and −1, (0/−1) lies 0.17 eV above the valence-band top. The energy of so spread a hole depends on the cell. At its one k-point, the perfect crystal's highest filled level lies 0.15 eV below the valence-band top, and the hole gains up to 0.13 eV by exchange with itself.", "The remaining notes are on the crystal's structure and ground state.", "Another structure of this formula, one from the Materials Project in space group P6_3mc, lies 26 meV per atom below the crystal.", "In r²SCAN, a gap as narrow as this crystal's is often half the real one, or less."]}, "run_times": {"this_property": ["Our DFT code, r²SCAN single point (8 atoms, 80 k-points): 6 s on 4 vCPUs (Intel Xeon 6975P-C).", "Our DFT code, HSE06 single point with band energies (8 atoms, 135 k-points, bands at 1 k-point): 65 s on 16 vCPUs (AMD EPYC).", "Our DFT code, r²SCAN single point with band energies (8 atoms, 225 k-points, bands at 4 k-points): 16 s on 4 vCPUs (Intel Xeon).", "Our DFT code, r²SCAN DFPT permittivity and Born charges with their ground state (8 atoms, 80 k-points): 64 s on 16 vCPUs (AMD EPYC).", "Our DFT code, r²SCAN DFPT Γ-point phonons with their ground state (8 atoms, 80 k-points): 5.4 min on 16 vCPUs (AMD EPYC).", "pydefect, finite-size charge corrections, 45 runs: 2 to 3 s each on 4 vCPUs, summing to 1.7 min.", "Its runs, timed or not, include those on the perfect crystal, and the semilocal search for the defect's structures."]}}